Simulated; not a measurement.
{"formula": "AgCuMnF6", "space_group": "P4_2nm", "property": "magnetic ground state among collinear orders", "method": {"name": "r²SCAN+U (U = 1.7 eV on Mn)", "program": "dft", "known_error": "On oxides and halides with a U in our tests, it told rightly whether a magnet has a net moment or is an antiferromagnet in 158 of 184, missed measured ordered moments by 0.3 μB on average, and gave an order to 10 of 11 that really have none. Its competing phases and elements may have used any of our builds. Put on one zero, their energies agreed within 0.13 meV per atom in nine of ten, but about one magnetic run in fifty ended in another state."}, "notes": ["The moments are spins alone, and a site's is that within a sphere whose radius is about 0.4 of its atom's shortest bond.", "A label such as F2 counts that element's sites, in the structure's order.", "The polarisation is averaged over about 0.1 eV."], "caution": "Some of these results are doubtful; see the notes after them.", "values": {"magnetic_order": "ferrimagnetic", "kind_of_order_is_decided_in_this_method": false, "net_moment_μB_per_formula_unit": 3.0, "magnetisation_T": 0.3, "site_moments_μB": {"Ag": -0.15, "Cu": -0.75, "Mn": 3.45, "F2": -0.03, "F3": -0.04}, "spin_polarisation_at_fermi_level_percent": 100, "whole_band_gap_of_the_insulating_spin_eV": 3.45, "list_of_orders": [{"order": "the ground state's order (spins opposed in all of the Cu–Mn pairs at 3.33 Å, all at 3.78 Å and none of the Cu–Cu pairs at 4.90 Å)", "energy_meV_per_magnetic_atom": -62}, {"order": "spins opposed in half of the Cu–Mn pairs at 3.33 Å, all at 3.78 Å and none of the Cu–Cu pairs at 4.90 Å", "energy_meV_per_magnetic_atom": -59}, {"order": "spins opposed in none of the Cu–Mn pairs at 3.33 Å, all at 3.78 Å and none of the Cu–Cu pairs at 4.90 Å", "energy_meV_per_magnetic_atom": -57}, {"order": "parallel spins", "energy_meV_per_magnetic_atom": 0}]}, "structure": {"cell": {"a": 4.88, "c": 9.688}, "sites": [["Ag", "2a", 0, 0, 0], ["Cu", "2a", 0, 0, 0.3272], ["Mn", "2a", 0, 0, 0.6709], ["F", "4c", 0.179, 0.179, 0.5048], ["F", "4c", 0.2312, 0.2312, 0.1853], ["F", "4c", 0.2254, 0.2254, 0.8079]], "relaxed_in": "r²SCAN+U (U = 1.7 eV on Mn)", "starting_structure": "a calculated one from the Alexandria database"}, "ground_state": {"method": "r²SCAN+U", "program": "dft", "energy_above_hull_meV_per_atom": 68}, "notes_on_the_results": {"notes": ["By their coarse meshes of k-points, the list's energies can be several meV off.", "The magnetic order is undecided, since the lowest states are too close to rank with confidence. One of them has opposed spins and no net moment, and the values are for another. Spins are opposed in all of the Cu–Mn pairs at 3.33 Å and in all at 3.77 Å. The pairs that F bridges at over 140° are Cu–F–Mn at 3.77 Å (144 to 145°), all opposed.", "This is the lowest state found from 14 collinear starts. The list's distances and energies, per Cu or Mn atom, are from rougher runs with fewer k-points, on the structure relaxed from parallel spins. With the two compared states relaxed and with the full k-points, this state lies 68 meV per Cu or Mn atom below parallel spins. The list leaves out further states, from −44 up.", "The electrons with a U may settle in several states, and this is the lowest that a search found in this cell.", "It is a half-metal, with its gap in the minority spin.", "The crystal comes out as a metal with its U, which suits insulators: a U favours moments, and an order of charges or orbitals that would open a gap can be missed."]}}